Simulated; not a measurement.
{"material": "amorphous As₂₉Ge₂₈Se₄₃", "nominal_atomic_percent": {"As": 29.0, "Ge": 28.0, "Se": 43.0}, "how_its_cells_were_made": "A learned potential (a NEP) cooled 6 melts of about 100 atoms (starting temperature 1200 K) at 0.7 K/ps, under 0.3 GPa, and another, PET-MAD, annealed them. VASP, in r²SCAN+rVV10 without spin, then relaxed each glass's atoms and volume at 0 K. The melts were cooled under a load, which was chosen to bring six trial glasses near their measured densities. So fast a quench leaves more disorder than a real glass has, and the composition may really crystallise or unmix.", "cell": "Number 2 of 6. One cell's values scatter about the glass's.", "atoms_in_the_cell": {"As": 30, "Ge": 29, "Se": 44}, "structure": {"method": "A learned potential's quench, last relaxed in r²SCAN+rVV10 by our DFT code.", "cubic_cell_side_angstrom": 14.179, "positions_angstrom": {"As": [[3.38, 3.38, 8.83], [6.66, 0.98, 7.64], [0.27, 3.92, 2.0], [12.25, 5.89, 13.99], [12.61, 8.29, 13.46], [12.98, 11.96, 0.51], [3.94, 5.94, 5.75], [3.94, 2.16, 12.38], [4.99, 12.97, 11.58], [12.72, 5.73, 2.25], [1.22, 4.23, 4.29], [0.23, 2.38, 7.4], [4.83, 10.84, 10.38], [3.35, 12.72, 13.41], [3.86, 13.86, 9.48], [0.79, 7.74, 6.26], [1.87, 5.52, 0.96], [0.48, 7.81, 12.07], [1.97, 8.78, 13.82], [2.35, 10.75, 10.16], [5.21, 1.79, 9.53], [11.01, 13.11, 13.72], [9.53, 11.1, 13.53], [13.6, 2.74, 5.07], [0.37, 3.78, 11.53], [1.65, 14.11, 2.74], [14.15, 9.08, 1.09], [10.16, 0.03, 1.61], [7.27, 1.9, 13.21], [0.57, 7.1, 2.38]], "Ge": [[0.36, 5.63, 13.18], [4.6, 7.39, 10.69], [9.47, 1.92, 0.16], [5.91, 2.82, 0.94], [11.02, 4.8, 10.74], [7.38, 11.62, 2.16], [1.88, 10.89, 12.58], [3.14, 8.21, 5.93], [8.73, 8.4, 1.59], [11.96, 9.26, 7.22], [2.19, 0.46, 12.45], [2.94, 8.54, 9.28], [11.06, 3.51, 6.39], [4.94, 5.1, 7.89], [0.24, 0.46, 4.7], [8.11, 5.15, 0.09], [11.79, 10.17, 9.64], [3.54, 11.76, 4.37], [8.92, 12.82, 9.15], [5.91, 8.65, 3.9], [3.95, 2.54, 6.04], [13.92, 14.16, 1.16], [6.81, 13.91, 4.13], [11.92, 13.5, 7.18], [10.11, 6.61, 8.21], [2.82, 4.05, 11.16], [11.49, 0.33, 11.43], [8.26, 3.77, 3.97], [9.1, 8.83, 5.27]], "Se": [[12.88, 12.36, 8.97], [6.07, 5.18, 1.23], [12.64, 13.08, 4.96], [7.15, 10.27, 5.11], [9.61, 4.3, 8.51], [6.64, 12.78, 8.47], [3.6, 2.42, 0.56], [6.31, 6.29, 9.44], [8.32, 7.88, 7.28], [1.62, 0.16, 10.18], [9.09, 7.12, 3.52], [0.11, 9.91, 6.84], [11.06, 10.06, 5.08], [7.72, 4.02, 12.21], [4.24, 9.55, 7.51], [6.41, 9.15, 1.58], [13.37, 4.9, 9.76], [9.64, 3.92, 1.52], [0.25, 1.35, 13.47], [3.58, 9.2, 3.74], [9.17, 0.49, 10.58], [1.54, 6.83, 8.41], [3.74, 5.96, 12.35], [7.49, 12.3, 13.94], [9.39, 10.72, 10.06], [11.97, 6.84, 6.78], [6.48, 2.1, 3.18], [6.31, 3.66, 6.51], [12.08, 1.66, 7.99], [1.44, 0.37, 6.79], [1.55, 11.72, 2.92], [11.19, 2.37, 12.8], [12.16, 1.27, 2.17], [9.63, 13.13, 6.91], [10.19, 10.24, 1.58], [5.12, 12.82, 2.59], [6.02, 6.39, 4.61], [3.17, 2.93, 3.74], [10.47, 7.32, 10.4], [8.92, 7.29, 13.69], [9.6, 2.04, 5.03], [5.05, 0.26, 5.93], [5.48, 9.15, 12.03], [13.8, 11.73, 12.43]]}}, "density": {"method": "The volume that VASP's r²SCAN+rVV10 gave after the learned potential's quench.", "known_error": "It was about 4% under the measured density in 32 chalcogenide glasses and films.", "g_per_cm3": 4.56}, "thermal_conductivity": {"method": "Calculated by the harmonic theory of Allen and Feldman, in r²SCAN+rVV10 without spin, by our plane-wave PAW DFT code. That relaxed the cell's atoms again at its volume, to 0.003 eV/Å, and found its force constants by perturbation theory, at 300 eV and Γ. They were interpolated to 4×4×4 wavevectors, with the long-ranged forces of the Born charges. A mode's diffusivity sums its couplings to the others by the heat flux, and we gave that sum's delta function a Gaussian's standard deviation of 0.43 meV, which is four spacings of the lower half of the modes. The modes have Bose–Einstein statistics, and the structure is frozen at every temperature. Anharmonicity, the long free paths of sound waves, any electrons' heat and a film's interfaces are left out.", "known_error": "It usually reads low, and it failed its check on changes. For about 35 chalcogenide glasses and films at room temperature, it gave a median of about 0.75 of the measured value, and 0.6 to 1.15 for eight in ten. Most bulk selenides read about 0.7, as did Ge₂Sb₂Te₅, the best-measured film, while one laboratory's films and two Te-rich glasses mostly read high. It followed the changes among bulk Ge–Ga–Se glasses, but among like tellurides it did worse than assuming none. Other temperatures are unchecked, and many such glasses soften or crystallise below 600 K.", "at_300_k_w_per_m_k": 0.166, "along_x_y_and_z_at_300_k_w_per_m_k": [0.15, 0.19, 0.159], "by_temperature_w_per_m_k": {"100 K": 0.148, "150 K": 0.159, "200 K": 0.163, "250 K": 0.165, "300 K": 0.166, "400 K": 0.168, "500 K": 0.168, "600 K": 0.169}}, "dielectric_response": {"method": "Perturbation theory in r²SCAN+rVV10 by our DFT code, on one shifted k-point, with the ions' part from the harmonic modes at Γ. One soft mode can dominate that part in a cell.", "known_error": "These weren't checked against measurements, and defect levels in a quenched cell's gap can inflate them. In 99 chalcogenide cells the electronic constant was a median 6% above that of a method in VASP, and the static one 9%. In this cell, the program warned that the k-points may be too few for this response.", "electronic_dielectric_constant": 9.1, "static_dielectric_constant": 13.3, "mean_born_charges_e": {"As": 0.21, "Ge": 2.18, "Se": -1.58}}, "run_times": ["r²SCAN+rVV10 relaxation, perturbation theory with a field and Allen–Feldman sums in our DFT code (103 atoms): 1,080 s on 16 vCPUs (AMD EPYC)."]}